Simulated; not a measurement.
{"formula": "TlCr5Se8", "space_group": "C2/m", "property": "magnetic ground state among collinear orders", "method": {"name": "r²SCAN", "program": "dft", "known_error": "On insulators without a U in our tests, it told rightly whether a magnet has a net moment or is an antiferromagnet in 124 of 135, missed measured ordered moments by 0.4 μB on average, and gave an order to 9 of 22 that really have none. Its competing phases and elements may have used one too. Put on one zero, their energies agreed within 0.13 meV per atom in nine of ten, but about one magnetic run in fifty ended in another state."}, "notes": ["The moments are spins alone, and a site's is that within a sphere whose radius is about 0.4 of its atom's shortest bond.", "A label such as Cr1 counts that element's sites, in the structure's order.", "The values with spin–orbit coupling rest on a further run, with no atom moved and the spins started along c. All the others leave it out."], "caution": "Some of these results are doubtful; see the notes after them.", "values": {"magnetic_order": "ferromagnetic", "kind_of_order_is_decided_in_this_method": true, "net_moment_μB_per_formula_unit": 15.0, "magnetisation_T": 0.57, "site_moments_μB": {"Cr1": 2.89, "Cr2": 2.94, "Cr3": 2.94, "Se1": -0.11, "Se2": -0.09, "Se3": -0.15, "Se4": -0.12}, "with_spin_orbit": {"sizes_of_spin_moments_μB": {"Cr": 2.93}, "net_spin_moment_μB_per_formula_unit": 15.0}, "without_it_on_the_same_k_points": {"sizes_of_spin_moments_μB": {"Cr": 2.93}, "net_spin_moment_μB_per_formula_unit": 15.0}, "list_of_orders": [{"order": "parallel spins", "energy_meV_per_magnetic_atom": 0}, {"order": "spins opposed in all of the Cr2–Cr3 pairs at 3.16 Å, none of the Cr3–Cr3 pairs at 3.56 Å, none of the Cr1–Cr2 pairs at 3.57 Å, all of the Cr2–Cr2 pairs at 3.86 Å, all of the Cr1–Cr3 pairs at 4.62 Å and all of the Cr2–Cr3 pairs at 4.84 Å", "energy_meV_per_magnetic_atom": 7.6}, {"order": "spins opposed in none of the Cr2–Cr3 pairs at 3.16 Å, none of the Cr3–Cr3 pairs at 3.56 Å, none of the Cr1–Cr2 pairs at 3.57 Å, all of the Cr2–Cr2 pairs at 3.86 Å, none of the Cr1–Cr3 pairs at 4.62 Å and none of the Cr2–Cr3 pairs at 4.84 Å", "energy_meV_per_magnetic_atom": 10.0}]}, "structure": {"cell": {"a": 18.949, "b": 3.665, "c": 9.089, "beta": 105.32}, "sites": [["Tl", "2a", 0, 0, 0], ["Cr", "2d", 0, 0.5, 0.5], ["Cr", "4i", 0.1578, 0, 0.4743], ["Cr", "4i", 0.2044, 0, 0.8343], ["Se", "4i", 0.0761, 0, 0.6515], ["Se", "4i", 0.2619, 0, 0.3441], ["Se", "4i", 0.3299, 0, 0.0109], ["Se", "4i", 0.4164, 0, 0.6775]], "relaxed_in": "r²SCAN", "starting_structure": "a measured one from the Crystallography Open Database"}, "measured": ["The measured magnetic order is antiferromagnetic, by magnetic measurements, at low temperature (Bensch et al., Journal of Solid State Chemistry, 1999).", "A real order can be non-collinear, or repeat over a longer distance than any of the few arrangements that are calculated."], "ground_state": {"method": "r²SCAN", "program": "dft", "energy_above_hull_meV_per_atom": 0}, "notes_on_the_results": {"notes": ["By their coarse meshes of k-points, the list's energies can be several meV off.", "This is the lowest state found from 28 collinear starts. The list's distances and energies, per Cr, are from rougher runs with fewer k-points, on the structure relaxed from parallel spins. With the two compared states relaxed and with the full k-points, the best other state lies 3.5 meV per Cr higher. The gap depends on the magnetic order: on the k-points of the final runs in r²SCAN, an order with opposed spins at +3.5 meV per Cr has a gap about 0.4 eV wider than the given order's. The list leaves out further states, from +12.3 up.", "Without a U, the gap in r²SCAN of a compound with moments on an open d shell can be several times too narrow."]}}